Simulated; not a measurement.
{"formula": "Cu2CoTi3(PO4)6", "space_group": "P1", "property": "relaxed structure and formation energy", "method": {"name": "r²SCAN+U (U = 2.3 eV on Co and 1.4 eV on Ti)", "program": "dft", "known_error": "On oxides and halides with a U in our tests, it missed measured formation enthalpies by 0.03 eV per atom and volumes by 1% on average. Its competing phases and elements may have used any of our builds. Put on one zero, their energies agreed within 0.13 meV per atom in nine of ten, but about one magnetic run in fifty ended in another state."}, "notes": ["A learned potential took the relaxation's first steps, and DFT finished it. No distortion of lower symmetry was looked for, except any that an order of spins or orbitals brings, so the crystal may be unstable against one.", "The hull is built from a list of measured and predicted phases of these elements, in the same method. Most of those were relaxed by a learned potential and then loosely by DFT, which in a few left the potential's cell as it was.", "The energies of the metals with a U, and of O₂, F₂ and Cl₂, each have a shift that is fitted to measured formation enthalpies.", "The states at the Fermi level are averaged over about 0.1 eV.", "A label such as Cu1 counts that element's sites, in the structure's order.", "The formation energy is relative to fcc Cu, Co's fitted energy, Ti's fitted energy, black P (measured enthalpies usually start from red P or else from white P, which lies higher) and O₂'s fitted energy.", "r²SCAN binds monovalent Cu in oxides too weakly against divalent Cu and the metal, by about 0.1 eV for each Cu atom in our test against measurement. So it makes Cu₂O unstable against CuO and Cu, though the real one is stable.", "r²SCAN+U can choose the wrong magnetic order, or give one to a crystal that really has none.", "With a U, an order of the d orbitals can distort a crystal far more than it really does."], "caution": "Some of these results are doubtful; see the notes after them.", "values": {"formation_energy_eV_per_atom": -2.441, "energy_above_hull_meV_per_atom": 45, "band_gap_eV": 0.0, "states_at_fermi_level_per_eV_per_atom": 0.21, "unenhanced_sommerfeld_coefficient_mJ_per_K2_per_mol_of_atoms": 0.51, "density_g_per_cm3": 3.44, "volume_Å3_per_atom": 12.08, "magnetic_order": "ferromagnetic", "kind_of_order_is_decided_in_this_method": false, "net_moment_μB_per_formula_unit": 5.0, "dimensions_of_bonding": 3, "is_polar": true, "nearest_neighbours_Å": {"P–O": 1.49, "Ti–O": 1.87, "Co–O": 1.97, "Cu–O": 2.03}, "neighbours": {"Cu1": "6 O at 2.03 to 2.40 Å", "Cu2": "6 O at 2.05 to 2.40 Å", "Co": "6 O at 1.97 to 2.17 Å [CoO₆ octahedron, uneven bonds, angles 75 to 104°]", "Ti1, Ti2 and Ti3": "6 O at 1.87 to 2.10 Å [TiO₆ octahedron, uneven bonds, angles 74 to 100°]", "P1, P2, P3, P4, P5 and P6": "4 O at 1.49 to 1.57 Å", "O1, O3, O7, O18, O23 and O24": "1 P at 1.55 to 1.57 Å, 1 Ti at 2.02 to 2.10 Å and 1 Cu at 2.05 to 2.18 Å", "O2, O17 and O21": "1 P at 1.51 to 1.53 Å, 1 Cu at 2.03 to 2.28 Å and 1 Co at 2.02 to 2.17 Å", "O4, O8 and O22": "1 P at 1.54 Å, 1 Ti at 1.94 to 1.97 Å (P–O–Ti 133 to 139°) and 1 Cu at 2.36 to 2.40 Å", "O5, O6, O9, O10, O12, O13, O14, O15 and O19": "1 P at 1.53 to 1.55 Å and 1 Ti at 1.87 to 1.90 Å (P–O–Ti 152 to 159°)", "O11, O16 and O20": "1 P at 1.49 Å and 1 Co at 1.97 to 1.98 Å (P–O–Co 147 to 154°)"}, "shortest_distances_of_other_pairs_Å": {"Cu–Co": 2.88, "Cu–Ti": 2.95}, "lowest_mixture_of_other_formulas": [{"formula": "CoTi4(PO4)6", "space_group": "R-3", "share_of_atoms": 0.729, "formation_energy_eV_per_atom": -2.745, "structure_is_from": "the Materials Project"}, {"formula": "Cu3(PO4)2", "space_group": "P-1", "share_of_atoms": 0.226, "formation_energy_eV_per_atom": -1.758, "structure_is_from": "the Materials Project"}, {"formula": "CuCo2(PO4)2", "space_group": "P-1", "share_of_atoms": 0.045, "formation_energy_eV_per_atom": -1.957, "structure_is_from": "OQMD"}], "energy_above_that_mixture_meV_per_atom": 45}, "structure": {"cell": {"a": 8.331, "b": 8.374, "c": 8.571, "alpha": 91.93, "beta": 118.33, "gamma": 118.65}, "sites": [["Cu", "1a", 0, 0, 0], ["Cu", "1a", 0.0025, 0.5006, 0.5032], ["Co", "1a", 0.7191, 0.1378, 0.8581], ["Ti", "1a", 0.295, 0.8622, 0.1522], ["Ti", "1a", 0.2975, 0.3594, 0.6535], ["Ti", "1a", 0.7171, 0.6443, 0.3579], ["P", "1a", 0.2145, 0.9567, 0.7584], ["P", "1a", 0.2176, 0.4485, 0.97], ["P", "1a", 0.4861, 0.7457, 0.5384], ["P", "1a", 0.5299, 0.2543, 0.4728], ["P", "1a", 0.7986, 0.5531, 0.0393], ["P", "1a", 0.8032, 0.046, 0.2567], ["O", "1a", 0.0239, 0.7599, 0.5954], ["O", "1a", 0.0502, 0.2549, 0.9636], ["O", "1a", 0.1812, 0.9551, 0.923], ["O", "1a", 0.1825, 0.4339, 0.7758], ["O", "1a", 0.2002, 0.122, 0.6929], ["O", "1a", 0.2034, 0.6176, 0.0202], ["O", "1a", 0.3048, 0.5857, 0.559], ["O", "1a", 0.3425, 0.0929, 0.2796], ["O", "1a", 0.3679, 0.8096, 0.3814], ["O", "1a", 0.4133, 0.3232, 0.5238], ["O", "1a", 0.4277, 0.9832, 0.8187], ["O", "1a", 0.4473, 0.4998, 0.1203], ["O", "1a", 0.5754, 0.5136, 0.8822], ["O", "1a", 0.5757, 0.0032, 0.1921], ["O", "1a", 0.5788, 0.66, 0.4718], ["O", "1a", 0.6565, 0.1982, 0.6222], ["O", "1a", 0.6763, 0.9019, 0.7264], ["O", "1a", 0.6968, 0.4153, 0.4383], ["O", "1a", 0.8203, 0.89, 0.3369], ["O", "1a", 0.8225, 0.3939, 0.0021], ["O", "1a", 0.8348, 0.0424, 0.0961], ["O", "1a", 0.8358, 0.5851, 0.2349], ["O", "1a", 0.9749, 0.7531, 0.0515], ["O", "1a", 0.9778, 0.2437, 0.4179]], "relaxed_in": "r²SCAN+U (U = 2.3 eV on Co and 1.4 eV on Ti)", "before_relaxation": {"source": "a calculated one from the Materials Project", "space_group": "R3", "cell": {"a": 8.572, "c": 20.879}, "sites": [["Cu", "3a", 0, 0, 0], ["Cu", "3a", 0, 0, 0.4984], ["Co", "3a", 0, 0, 0.1388], ["Ti", "3a", 0, 0, 0.3548], ["Ti", "3a", 0, 0, 0.6406], ["Ti", "3a", 0, 0, 0.8568], ["P", "9b", 0, 0.2872, 0.2456], ["P", "9b", 0.003, 0.7075, 0.7493], ["O", "9b", 0.0009, 0.1871, 0.3073], ["O", "9b", 0.001, 0.8118, 0.8089], ["O", "9b", 0.0034, 0.1942, 0.1846], ["O", "9b", 0.0213, 0.8352, 0.4198], ["O", "9b", 0.0235, 0.1879, 0.9193], ["O", "9b", 0.1436, 0.6675, 0.3554], ["O", "9b", 0.1669, 0.4812, 0.2445], ["O", "9b", 0.174, 0.6902, 0.7439]]}}, "notes_on_the_results": {"notes": ["The crystal's relaxation began in space group R3 with 36 atoms in the primitive cell, and didn't keep that symmetry.", "Through its 6 O, Cu1 shares faces with 1 Co and 1 Ti, and corners with 6 P. Through its 6 O, Cu2 shares faces with 2 Ti, and corners with 6 P. Through its 6 O, Co shares a face with 1 Cu, and corners with 6 P. Through its 6 O, each Ti shares a face with 1 Cu, and corners with 6 P. Through its 4 O, each P shares corners with 2 Cu, 1 Co and 3 Ti.", "No other structure of this formula was found to lie lower.", "The magnetic order is undecided, since the lowest states are too close to rank with confidence.", "Occupations of the d shells' natural orbitals, out of 1 for each spin, with U = 2.3 eV on Co and 1.4 eV on Ti: Co, majority 1.00 × 3, 0.99 × 2 and minority 0.99, 0.79, 0.13, 0.11, 0.05; Ti2, 0.27, 0.26, 0.18, 0.17, 0.15 in both spins; Ti3, 0.28, 0.27, 0.18, 0.17, 0.15 in both spins; Ti1, 0.28, 0.26, 0.18, 0.17, 0.14 in both spins.", "The electrons with a U may settle in several states, and this is the lowest that a search found in this cell. The orbitals with a U have less symmetry than the starting structure, and the atoms were free to follow.", "Any gap is under 0.05 eV. Its Fermi level lies about 0.1 eV above a gap of about 0.6 eV, with 1 electron between them for every 36 atoms, and about 0.3 eV below a gap of about 1.5 eV, with 2 holes between them for every 36 atoms.", "The crystal comes out as a metal with its U, which suits insulators: a U favours moments, and an order of charges or orbitals that would open a gap can be missed."]}, "run_times": {"relaxation_and_ground_state": ["The learned potential PET-OMat, first guess at the structure, which DFT may not use (36 atoms): 10 s on 4 vCPUs (Intel Xeon).", "r²SCAN+U single point (36 atoms, 3×3×3 k-mesh, spin-polarised): 29 s on 16 vCPUs (AMD EPYC).", "r²SCAN+U search for the lowest filling of the orbitals, 3 runs (36 atoms, spin-polarised, light settings): from 6.9 min to 17 min (both of those: 8 k-points) on 4 vCPUs, summing to 33 min.", "r²SCAN+U single point, 42 runs: from 21 s (36 atoms, 3×3×3 k-mesh, spin-polarised, light settings) to 8.6 min (36 atoms, 6×6×6 k-mesh, spin-polarised) on 16 vCPUs (AMD EPYC), summing to 98 min.", "r²SCAN+U relaxation, 6 runs: from 2.6 min (36 atoms, 5×5×5 k-mesh, 7 steps) to 16 min (72 atoms, 54 k-points, spin-polarised, 6 steps) on 16 vCPUs, summing to 39 min.", "r²SCAN+U single point with band energies, 2 runs (36 atoms, 6×6×6 k-mesh, spin-polarised): 4.1 min (bands at 62 k-points) and 5.2 min (bands at 261 k-points) on 16 vCPUs.", "Together these used 41 vCPU-hours."]}}